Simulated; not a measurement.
{"film": "amorphous InGaZnO₄ of low density (4.75 g/cm³)", "defect": "an oxygen vacancy", "method": "Plane-wave PAW DFT in VASP 6.6.1, with the potentials In_d, Ga_d_GW, Zn, O and H, at 450 eV, in a periodic amorphous cell of about 72 metal atoms, made self-consistent at the one k-point (¼, ¼, ¼). Each run begins with a rough one in PBEsol, which in a charged cell gives a BRMIX warning, as it starts from neutral atoms. Every run is a single point at a structure that r²SCAN relaxed in our DFT code, in a cell that a learned potential had quenched. A defect's structure is a minimum from a search about one site. It needn't be the lowest there, nor its charge the stable one. The cell has one defect for about 100 O, and a uniform background cancels any charge. Its O are matched to the perfect film's by the least movement, which also names any vacant site, and a distance from the defect is from the nearest of that site and its H. r²SCAN and LAK are meta-GGAs, and HSE06 is a screened hybrid. A shift is a core electron's binding energy, as XPS sees it, less its element's mean in the perfect cell. An initial-state shift has no hole, and is that of the depth of r²SCAN's 1s level, for the metals too. A shift with the hole comes from the cost in total energy of taking an electron from one atom's O 1s, In 3d, Ga 2p or Zn 2p shell and out of the cell, while the valence electrons relax, without spin, and the atoms and the other core electrons are held. That cost less the 1s level's depth is set against its mean over eight O, or two atoms of that metal, drawn at random from the perfect cell, and the difference is added to the initial-state shift. A defect's cell is aligned with the perfect one on the levels of the half of the atoms that lie furthest from the defect. The atoms described are any hydroxyl's O, the nearest metal to any H on metal and, where electrons are trapped, the nearby metal or pair of metals whose spheres gain most s electrons in r²SCAN. Beside an H, those must also match the metals that hold the electrons in our DFT code. If that leaves no O or no metal, the most changed one is added, which is that within 4 Å whose 1s level the defect moves most, up or down. In, Ga and Zn count as bonded to O within 2.65, 2.35 and 2.5 Å, and to H within 2.45, 2.2 and 2.25, and H to O within 1.3. Sites with no such form, which can be most of them, give no value. Two sites that lead to one form count once, and a quantity is over those that have it in all its methods.", "film's_making": "The film is modelled by 8 cubic, periodic and stoichiometric cells of 168 atoms, with no surface and no hydrogen of their own. A learned potential cooled each from a melt, at 10 K/ps from 1,900 to 700 K, in a swollen box that it then released, which left it less dense, with wider voids. r²SCAN relaxed the cells to zero pressure, though a cube keeps a shear stress of about 1 GPa, and aged them: it put a vacancy (neutral, and +2) or a proton at each O, or a hydride beside each metal atom, relaxed, undid that and relaxed again, and kept any form that was over 0.04 eV lower with no O–O or metal–metal bond. A wider search can still find lower ones. A sputtered or ALD film isn't made so, and its structure may differ.", "known_errors": "An initial-state shift can have the wrong sign beside a defect: in our first 450 or so defects, r²SCAN's hole added 0.4 to 1.0 eV at a hydroxyl, and took 0.3 to 1.0 eV from a metal with trapped electrons, 0.2 ± 0.1 from a hydride's metal and 0.1 ± 0.2 from an O beside a vacancy. Beside a charged defect that was alone, with no free carriers, the shifts would be roughly 0.2 eV higher for each positive charge and lower for each negative one, which can be 100% of them, and that isn't added. The few drawn atoms leave the zero of the shifts with a hole unsure by about 0.04 eV, or 8% of a shift of 0.5 eV. In five defects' cells, a cutoff of 600 eV or four k-points moved r²SCAN's shifts by at most 0.01 eV, or 2% of their mean size. Between gases, such shifts were within about 5% of those of PySCF with all electrons, though each metal had only two or three gases. No larger cell was tried, and no second code has repeated a film.", "lab_check": "Against hydroxyls' measured O 1s shifts in eight crystalline hydroxides and oxyhydroxides, r²SCAN's were 14% (0.16 eV) off on average, mostly too small, which passes our bar of 25%. LAK's and HSE06's were 12% off. In amorphous InGaZnO₄, ZnGa₂O₄ and ZnAl₂O₄, seven separations of O 1s from a metal's line, less the same in that metal's own oxide, were 92% (0.23 eV) off in r²SCAN, which misses that bar, though the sources themselves scatter by 0.1 to 0.3 eV. The shifts of metal–metal bonds in GaSe and InSe had the right sign and were 33% too small, but are too few for a test. No shift at a vacancy or a hydride was checked.", "summary_of": "XPS shifts", "density_g/cm³": 4.75, "cells": 8, "the Ga 2p shift of a metal with a share of the trapped electrons at charge 0, with the hole, in eV": {"values": 17, "how_many_of_those_are_of_a_form_that": {"relaxes to another structure in HSE06": 1, "lies over another that a wider search found at its site": 1, "leaves a lasting rearrangement of the film": 3}, "mean": {"r²SCAN": -0.46, "LAK": -0.46, "HSE06": -0.49}, "standard_deviation": {"r²SCAN": 0.3, "LAK": 0.31, "HSE06": 0.33}, "most": {"r²SCAN": -0.04, "LAK": -0.03, "HSE06": -0.07}}, "the Ga 2p shift of the most changed metal within 4 Å at charge +2, with the hole, in eV": {"values": 8, "how_many_of_those_are_of_a_form_that": {"lies over another that a wider search found at its site": 3, "leaves a lasting rearrangement of the film": 3}, "mean": {"r²SCAN": 0.45, "LAK": 0.45, "HSE06": 0.49}, "standard_deviation": {"r²SCAN": 0.52, "LAK": 0.5, "HSE06": 0.57}, "least": {"r²SCAN": -0.5, "LAK": -0.48, "HSE06": -0.55}, "most": {"r²SCAN": 1.05, "HSE06": 1.19}}, "the In 3d shift of a metal with a share of the trapped electrons at charge 0, with the hole, in eV": {"values": 34, "how_many_of_those_are_of_a_form_that": {"leaves a lasting rearrangement of the film": 7, "relaxes to another structure in HSE06": 1, "lies over another that a wider search found at its site": 1}, "mean": {"r²SCAN": -0.25, "LAK": -0.24, "HSE06": -0.3}, "standard_deviation": {"r²SCAN": 0.34, "LAK": 0.35, "HSE06": 0.36}, "most": {"r²SCAN": 0.32, "LAK": 0.38, "HSE06": 0.29}, "mean_by_the_atom's_neighbours,_or_for_a_hydroxyl's_H_by_its_O's": {"3 O (16 values)": {"r²SCAN": -0.16, "LAK": -0.14, "HSE06": -0.19}, "4 O (16 values)": {"r²SCAN": -0.32, "LAK": -0.3, "HSE06": -0.38}}}, "the In 3d shift of the most changed metal within 4 Å at charge +2, with the hole, in eV": {"values": 13, "how_many_of_those_are_of_a_form_that": {"lies over another that a wider search found at its site": 4, "leaves a lasting rearrangement of the film": 6, "relaxes to another structure in HSE06": 3}, "mean": {"r²SCAN": 0.64, "LAK": 0.64, "HSE06": 0.72}, "standard_deviation": {"r²SCAN": 0.29, "LAK": 0.3, "HSE06": 0.31}, "least": {"r²SCAN": 0.04, "LAK": 0.02, "HSE06": 0.09}, "most": {"r²SCAN": 1.08, "LAK": 1.13}, "mean_by_the_atom's_neighbours,_or_for_a_hydroxyl's_H_by_its_O's": {"4 O (9 values)": {"r²SCAN": 0.64, "LAK": 0.63}, "5 O (4 values)": {"r²SCAN": 0.64, "LAK": 0.65, "HSE06": 0.69}}}, "the O 1s shift of the most changed O within 4 Å at charge +2, with the hole, in eV": {"values": 36, "how_many_of_those_are_of_a_form_that": {"lies over another that a wider search found at its site": 10, "leaves a lasting rearrangement of the film": 17, "relaxes to another structure in HSE06": 3}, "mean": {"r²SCAN": 0.51, "LAK": 0.52, "HSE06": 0.55}, "standard_deviation": {"r²SCAN": 0.35, "LAK": 0.35, "HSE06": 0.37}, "least": {"r²SCAN": -0.29, "LAK": -0.26, "HSE06": -0.28}, "most": {"r²SCAN": 1.13, "HSE06": 1.23}, "mean_by_the_atom's_neighbours,_or_for_a_hydroxyl's_H_by_its_O's": {"Ga2Zn (3 values)": {"r²SCAN": 0.75, "LAK": 0.75, "HSE06": 0.79}, "In2Ga (5 values)": {"r²SCAN": 0.25, "LAK": 0.26, "HSE06": 0.3}, "In3Zn (3 values)": {"r²SCAN": 0.08, "LAK": 0.08, "HSE06": 0.11}, "InGa2 (6 values)": {"r²SCAN": 0.72}, "InGaZn (5 values)": {"r²SCAN": 0.57, "LAK": 0.58, "HSE06": 0.59}}}, "the O 1s shift of the most changed O within 4 Å at charge 0, with the hole, in eV": {"values": 32, "how_many_of_those_are_of_a_form_that": {"leaves a lasting rearrangement of the film": 7, "relaxes to another structure in HSE06": 1, "lies over another that a wider search found at its site": 1}, "mean": {"r²SCAN": -0.19, "LAK": -0.2, "HSE06": -0.2}, "standard_deviation": {"r²SCAN": 0.45, "LAK": 0.46, "HSE06": 0.47}, "least": {"HSE06": -1.06}, "most": {"r²SCAN": 0.66, "LAK": 0.64, "HSE06": 0.67}, "mean_by_the_atom's_neighbours,_or_for_a_hydroxyl's_H_by_its_O's": {"In2Ga (5 values)": {"r²SCAN": -0.3, "LAK": -0.3, "HSE06": -0.32}, "In2Zn (5 values)": {"r²SCAN": -0.5, "LAK": -0.52, "HSE06": -0.52}, "InGaZn (6 values)": {"r²SCAN": -0.32, "LAK": -0.32, "HSE06": -0.34}}}, "the Zn 2p shift of a metal with a share of the trapped electrons at charge 0, with the hole, in eV": {"values": 7, "how_many_of_those_are_of_a_form_that": {"leaves a lasting rearrangement of the film": 4}, "mean": {"r²SCAN": -0.02, "LAK": -0.06, "HSE06": -0.07}, "standard_deviation": {"r²SCAN": 0.42, "LAK": 0.43, "HSE06": 0.44}, "most": {"r²SCAN": 0.5, "LAK": 0.48, "HSE06": 0.47}, "mean_by_the_atom's_neighbours,_or_for_a_hydroxyl's_H_by_its_O's": {"2 O (4 values)": {"r²SCAN": 0.22, "LAK": 0.17, "HSE06": 0.19}, "3 O (3 values)": {"r²SCAN": -0.34, "LAK": -0.38, "HSE06": -0.4}}}, "the Zn 2p shift of the most changed metal within 4 Å at charge +2, with the hole, in eV": {"values": 14, "how_many_of_those_are_of_a_form_that": {"lies over another that a wider search found at its site": 3, "leaves a lasting rearrangement of the film": 7}, "mean": {"r²SCAN": 0.6, "LAK": 0.62, "HSE06": 0.64}, "standard_deviation": {"r²SCAN": 0.5, "LAK": 0.49, "HSE06": 0.53}, "least": {"r²SCAN": -0.08, "LAK": -0.06, "HSE06": -0.08}, "most": {"r²SCAN": 1.62, "LAK": 1.61, "HSE06": 1.71}, "mean_by_the_atom's_neighbours,_or_for_a_hydroxyl's_H_by_its_O's": {"3 O (10 values)": {"r²SCAN": 0.81, "LAK": 0.82, "HSE06": 0.86}, "4 O (4 values)": {"r²SCAN": 0.08, "LAK": 0.12, "HSE06": 0.09}}}, "the change from the perfect film in the mean initial-state shift of the O within 4 Å of the defect at charge +2, in eV": {"values": 36, "how_many_of_those_are_of_a_form_that": {"lies over another that a wider search found at its site": 10, "leaves a lasting rearrangement of the film": 17, "relaxes to another structure in HSE06": 3}, "mean": {"r²SCAN": 0.26}, "standard_deviation": {"r²SCAN": 0.17}, "least": {"r²SCAN": -0.1}, "most": {"r²SCAN": 0.68}}, "the change from the perfect film in the mean initial-state shift of the O within 4 Å of the defect at charge 0, in eV": {"values": 32, "how_many_of_those_are_of_a_form_that": {"leaves a lasting rearrangement of the film": 7, "relaxes to another structure in HSE06": 1, "lies over another that a wider search found at its site": 1}, "mean": {"r²SCAN": -0.03}, "standard_deviation": {"r²SCAN": 0.12}, "least": {"r²SCAN": -0.38}, "most": {"r²SCAN": 0.13}}, "the change from the perfect film in the number of the cell's O with an initial-state shift of over +0.8 eV at charge +2": {"values": 36, "how_many_of_those_are_of_a_form_that": {"lies over another that a wider search found at its site": 10, "leaves a lasting rearrangement of the film": 17, "relaxes to another structure in HSE06": 3}, "mean": {"r²SCAN": 1.81}, "standard_deviation": {"r²SCAN": 1.47}, "least": {"r²SCAN": -1.0}, "most": {"r²SCAN": 4.0}}, "the change from the perfect film in the number of the cell's O with an initial-state shift of over +0.8 eV at charge 0": {"values": 32, "how_many_of_those_are_of_a_form_that": {"leaves a lasting rearrangement of the film": 7, "relaxes to another structure in HSE06": 1, "lies over another that a wider search found at its site": 1}, "mean": {"r²SCAN": 0.22}, "standard_deviation": {"r²SCAN": 0.97}, "least": {"r²SCAN": -2.0}, "most": {"r²SCAN": 3.0}}}